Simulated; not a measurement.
{"formula": "CaPaF6", "space_group": "Fm-3m", "property": "Bader charges", "method": {"name": "r²SCAN, with Bader's analysis of the density", "program": "our DFT code", "known_error": "In our tests on over 100 crystals, our DFT code's and VASP's mean charges of an element differed by 0.01 e in the median, and by about 0.3 e at most, in perchlorates, where our DFT code's match a calculation with all the electrons."}, "notes": ["A Bader charge is not an oxidation state: in a salt it's usually smaller, and in an alloy it also counts how the atoms share the space.", "Our own script averages the atoms' charges, and gives any maximum of the density on a bond between two like atoms of a non-metal or metalloid to those atoms.", "The values leave out spin–orbit coupling.", "The remaining notes are on the crystal's structure and ground state.", "Few compounds of Pa have been made, so a missing competing phase is likelier than usual.", "A partly filled 5f shell has several states in r²SCAN, and a calculation can end in one that is up to 0.1 eV per atom above the lowest, with another gap and another ranking of the magnetic orders.", "r²SCAN puts the filled 5f levels of protactinium too high and the empty ones too low, so the real gap may be much wider than r²SCAN's, as it was by 1.5 to 2 eV in our tests of three dioxides.", "With spin–orbit coupling a gap in r²SCAN is usually too narrow, so it needn't be nearer the real one than the gap without.", "r²SCAN can choose the wrong magnetic order, or give one to a crystal that really has none."], "caution": "The crystal's structure or ground state is in some doubt; see the notes after the results.", "structure": {"cell": {"a": 8.911}, "sites": [["Ca", "4a", 0, 0, 0], ["Pa", "4b", 0.5, 0.5, 0.5], ["F", "24e", 0.2529, 0, 0]], "relaxed_in": "r²SCAN", "starting_structure": "a calculated one from the Open Quantum Materials Database"}, "values": {"mean_charges_e": {"Ca": 1.72, "Pa": 2.93, "F": -0.77}, "mean_basin_volumes_Å3": {"Ca": 12.0, "Pa": 18.4, "F": 18.5}}, "ground_state": {"method": "r²SCAN", "program": "our DFT code", "energy_above_hull_meV_per_atom": 46, "magnetic_order": "ferromagnetic", "kind_of_order_is_decided_in_this_method": false}, "notes_on_the_results": {"notes": ["The basins leave out 20% of the cell, where the density is under 0.001 electrons per bohr³.", "The remaining notes are on the crystal's structure and ground state.", "The ground state's moments on protactinium are the spins alone, without the orbital moments that spin–orbit coupling brings. The real moments on protactinium, and their order, may be quite different, or they may vanish.", "The magnetic order is undecided, since the lowest states are too close to rank with confidence."]}, "run_times": {"this_property": ["Our DFT code, r²SCAN single point with Bader charges (8 atoms, 6×6×6 k-mesh, spin-polarised): 27 s on 4 vCPUs (Intel Xeon)."]}}